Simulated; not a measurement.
{"conductor": "RuAl (CsCl type)", "boundary": "Σ17 (530)[001] symmetric tilt boundary", "disorientation_deg": 28.1, "series": ["The resistance of grain boundaries in RuAl (CsCl type): symmetric tilt about [001]", "The resistance of the Σ17 (530)[001] symmetric tilt boundary in cubic conductors"], "method": "Landauer transmission at zero bias between two semi-infinite perfect crystals, from plane-wave PAW DFT in our DFT code, in r²SCAN, PBEsol and LAK (the meta-GGA of Lebeda, Aschebrock and Kümmel), all on one structure. The junction's potential comes from a slab of 218 atoms, with about 15 Å or more of each crystal, k-points that span 38 Å or more, a Gaussian smearing of 0.1 eV and no search for lower electronic states. The program then solved that slab again with Fermi–Dirac occupations at 300 K, on k-points that it chose for an error of 1% in the resistance (120 inequivalent ones in r²SCAN, where the table of runs counts the first run's). Each crystal's potential comes from a bulk run of its own. The plane waves fade out smoothly around 450 eV in r²SCAN, 360 eV in PBEsol and 570 eV in LAK. The conductance per area, G, is averaged over the electrons' energies at 300 K, with the atoms at rest, and is summed over 192 inequivalent k-points in r²SCAN, which the program refined. With G₁ and G₂ the perfect crystals' ballistic conductances, the specific resistance is 1/G − (1/G₁ + 1/G₂)/2, a formula that takes the arriving electrons' directions to be randomised. 1 fΩ m² is 10⁻¹⁵ Ω m².", "structure_found_by": "The clean boundary is flat, ordered and at 0 K. 763 trials on interatomic potentials, ranked by the learned potential PET-MAD, proposed its forms, at the crystal's own composition. r²SCAN relaxed the best in a periodic bicrystal, whose boundaries are about 14 Å apart, and this is the lowest that ended soundly, or the simplest that ties with it. It was then set between two perfect crystals at r²SCAN's lattice, which were held at the offset of that bicrystal's grains, and r²SCAN relaxed the 26 Å between them again, in a slab with about 7 Å or more of each.", "tests": "On 15 ordered grain boundaries in 11 conductors, 25 Å of each crystal in the slab changed the resistance by at most 0.5%. Relaxing a region about 10 Å thicker around each of those boundaries changed its resistance by at most 2%. As a second code, SIESTA with TBtrans repeated 200 of our smaller ordered boundaries in PBEsol, on the same structures and by the same formula. Of those, 95 had a guest, and 183 were drawn at random. It gave no result on 2 more. Our DFT code's whole resistance differed from SIESTA's by a median 1.3%, and by at most 20%.", "lab_check": "We found no usable measurement of the resistance of a boundary or fault in such a compound. On elemental metals' clean boundaries this method missed its lab check, as in earlier studies, since real polycrystals resisted up to several times as much.", "results": {"r²SCAN": {"specific_resistance_fOhm_m2": 1.38, "conductance_per_fOhm_m2": 0.4712, "perfect_crystal's_ballistic_conductance_per_fOhm_m2": 1.35, "percent_of_channels_reflected": 65.1, "program's_estimate_of_the_k_sum's_error_in_the_conductance_percent": 0.9}, "PBEsol": {"specific_resistance_fOhm_m2": 1.31, "conductance_per_fOhm_m2": 0.4872, "perfect_crystal's_ballistic_conductance_per_fOhm_m2": 1.35, "percent_of_channels_reflected": 63.9, "program's_estimate_of_the_k_sum's_error_in_the_conductance_percent": 0.9}, "LAK": {"specific_resistance_fOhm_m2": 1.48, "conductance_per_fOhm_m2": 0.4492, "perfect_crystal's_ballistic_conductance_per_fOhm_m2": 1.34, "percent_of_channels_reflected": 66.5, "program's_estimate_of_the_k_sum's_error_in_the_conductance_percent": 0.9}}, "range_across_methods_as_percent_of_their_mean": 12.2, "resistivity_that_one_such_boundary_across_a_line_every_10_nm_would_add_uOhm_cm": {"r²SCAN": 13.8, "PBEsol": 13.1, "LAK": 14.8}, "copper_calculated_likewise": {"boundary": "Σ5 (210)[001] symmetric tilt boundary", "specific_resistance_fOhm_m2": {"r²SCAN": 0.142, "PBEsol": 0.14, "LAK": 0.146}, "this_boundary's_over_that": {"r²SCAN": 9.7, "PBEsol": 9.4, "LAK": 10}}, "the_boundary": {"about": "In r²SCAN, for the clean boundary in the periodic bicrystal. A bond joins unlike atoms within 3.23 Å. An atom is disturbed if its neighbours lie, as a root mean square, over a tenth of the shortest bond from their places in either grain. The grains are distorted even in their middles, so the bicrystal's two boundaries interact. ", "lattice_constants_A": [2.983, 2.983, 2.983], "energy_J_m2": 1.471, "excess_volume_A3_per_A2": 0.23, "repeat's_area_A2": 51.9, "the_boundary's_plane_is": "no mirror or glide plane", "disturbed_atoms_per_nm2": 38.5, "net_bonds_missing_per_nm2": 11.6, "shortest_distances_A": {"bicrystal": {"Al–Al": 2.62, "Al–Ru": 2.39, "Ru–Ru": 2.59}, "bulk": {"Al–Al": 2.98, "Al–Ru": 2.58, "Ru–Ru": 2.98}}}, "its_electrons": {"method": "r²SCAN", "percent_reflected_at_0.15_eV_below_the_Fermi_level_at_it_and_0.15_eV_above": [64, 65, 65]}, "structure": {"repeat_in_the_plane_A": [[2.983, 0.0, 0.0], [0.0, 17.3939, 0.0]], "lower_crystal": {"fills_the_heights_below_A": 0.684, "vectors_A": [[2.983, 0.0, 0.0], [0.0, 17.3939, 0.0], [0.0, -6.6506, 0.5116]], "atoms_A": [["Ru", -1.492, 8.09, 5.033], ["Al", 0.0, 7.579, 7.079]]}, "atoms_between_A": [["Al", 0.0, 0.418, 0.944], ["Ru", 1.492, 9.111, 0.94], ["Al", 0.0, 11.161, 1.454], ["Ru", 1.492, 2.466, 1.448], ["Al", 0.0, 4.517, 1.957], ["Ru", 1.492, 13.211, 1.96], ["Al", 0.0, 15.256, 2.48], ["Ru", 1.492, 6.562, 2.483], ["Al", 0.0, 8.611, 2.987], ["Ru", 1.492, 17.302, 2.991], ["Al", 0.0, 1.964, 3.486], ["Ru", 1.492, 10.658, 3.497], ["Al", 0.0, 12.707, 4.004], ["Ru", 1.492, 4.02, 4.002], ["Al", 0.0, 6.056, 4.545], ["Ru", 1.492, 14.751, 4.535], ["Al", 0.0, 16.795, 5.048], ["Ru", 1.492, 8.105, 5.036], ["Al", 0.0, 10.156, 5.543], ["Ru", 1.492, 1.457, 5.523], ["Al", 0.0, 3.51, 6.028], ["Ru", 1.492, 12.209, 6.046], ["Al", 0.0, 14.237, 6.604], ["Ru", 1.492, 5.545, 6.607], ["Al", 0.0, 7.6, 7.085], ["Ru", 1.492, 16.275, 7.097], ["Ru", 1.492, 9.655, 7.578], ["Al", 0.0, 0.946, 7.545], ["Al", 0.0, 11.702, 8.078], ["Ru", 1.492, 3.005, 8.058], ["Ru", 1.492, 13.72, 8.674], ["Al", 0.0, 5.004, 8.702], ["Ru", 1.492, 7.063, 9.129], ["Al", 0.0, 15.734, 9.17], ["Al", 0.0, 9.16, 9.574], ["Ru", 1.492, 0.416, 9.57], ["Al", 0.0, 2.445, 10.021], ["Ru", 1.492, 11.245, 10.146], ["Ru", 1.492, 4.381, 10.828], ["Al", 0.0, 13.224, 10.809], ["Al", 0.0, 6.476, 11.128], ["Ru", 1.492, 15.215, 11.289], ["Al", 0.0, 17.37, 11.505], ["Ru", 1.492, 8.644, 11.586], ["Al", 0.0, 10.72, 12.029], ["Ru", 1.492, 2.058, 12.177], ["Ru", 1.492, 5.993, 13.236], ["Al", 0.0, 3.992, 13.242], ["Al", 0.0, 7.941, 13.327], ["Al", 0.0, 14.629, 13.36], ["Ru", 1.492, 12.382, 13.449], ["Ru", 1.492, 16.985, 13.458], ["Ru", 0.0, 1.641, 14.258], ["Al", 0.0, 10.439, 14.624], ["Ru", 1.492, 8.366, 15.138], ["Al", 0.0, 16.742, 15.342], ["Al", 0.0, 6.137, 15.381], ["Ru", 1.492, 14.806, 15.478], ["Ru", 1.492, 4.024, 15.646], ["Al", 0.0, 12.853, 15.832], ["Ru", 1.492, 10.918, 16.54], ["Al", 0.0, 2.186, 16.674], ["Ru", 1.492, 0.117, 17.092], ["Al", 0.0, 8.849, 17.129], ["Ru", 1.492, 6.718, 17.446], ["Al", 0.0, 15.394, 17.606], ["Al", 0.0, 4.685, 17.853], ["Ru", 1.492, 13.368, 18.021], ["Ru", 1.492, 2.708, 18.59], ["Al", 0.0, 11.358, 18.613], ["Ru", 1.492, 9.31, 19.103], ["Al", 0.0, 0.635, 19.121], ["Al", 0.0, 7.245, 19.527], ["Ru", 1.492, 15.965, 19.613], ["Ru", 1.492, 5.207, 20.005], ["Al", 0.0, 13.908, 20.084], ["Ru", 1.492, 11.874, 20.634], ["Al", 0.0, 3.187, 20.636], ["Al", 0.0, 9.821, 21.135], ["Ru", 1.492, 1.138, 21.14], ["Al", 0.0, 16.479, 21.647], ["Ru", 1.492, 7.763, 21.604], ["Al", 0.0, 5.723, 22.085], ["Ru", 1.492, 14.428, 22.141], ["Al", 0.0, 12.381, 22.669], ["Ru", 1.492, 3.703, 22.659], ["Al", 0.0, 1.649, 23.174], ["Ru", 1.492, 10.33, 23.172], ["Al", 0.0, 8.28, 23.661], ["Ru", 1.492, 16.99, 23.685], ["Al", 0.0, 14.936, 24.19], ["Ru", 1.492, 6.235, 24.166], ["Al", 0.0, 4.196, 24.707], ["Ru", 1.492, 12.89, 24.707], ["Al", 0.0, 10.839, 25.216], ["Ru", 1.492, 2.15, 25.215], ["Al", 0.0, 0.103, 25.73], ["Ru", 1.492, 8.787, 25.719], ["Al", 0.0, 6.744, 26.222], ["Ru", 1.492, 15.446, 26.234], ["Al", 0.0, 13.399, 26.749], ["Ru", 1.492, 4.7, 26.749]], "upper_crystal": {"fills_the_heights_above_A": 27.003, "vectors_A": [[-2.983, 0.0, 0.0], [0.0, -17.3939, 0.0], [0.0, 6.6506, 0.5116]], "atoms_A": [["Ru", 1.492, 9.304, 19.074], ["Al", 0.0, 9.815, 21.12]]}}, "run_times": ["r²SCAN relaxation between two leads, in our DFT code (158 atoms): 16 s on one H200.", "r²SCAN transmission in our DFT code (218 atoms): 390 s on one H200.", "PBEsol transmission in our DFT code (218 atoms): 250 s on one H200.", "LAK transmission in our DFT code (218 atoms): 545 s on one H200."]}